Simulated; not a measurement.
{"formula": "ZnNiGeO4", "space_group": "Cmcm", "property": "relaxed structure and formation energy", "method": {"name": "r²SCAN+U (U = 2.4 eV on Ni)", "program": "dft", "known_error": "On oxides and halides with a U in our tests, it missed measured formation enthalpies by 0.03 eV per atom and volumes by 1% on average. Its competing phases and elements may have used any of our builds. Put on one zero, their energies agreed within 0.13 meV per atom in nine of ten, but about one magnetic run in fifty ended in another state."}, "notes": ["A learned potential took the relaxation's first steps, and DFT finished it. No distortion of lower symmetry was looked for, except any that an order of spins or orbitals brings, so the crystal may be unstable against one.", "The hull is built from a list of measured and predicted phases of these elements, in the same method. Most of those were relaxed by a learned potential and then loosely by DFT, which in a few left the potential's cell as it was.", "The energies of the metals with a U, and of O₂, F₂ and Cl₂, each have a shift that is fitted to measured formation enthalpies.", "A label such as O1 counts that element's sites, in the structure's order.", "The formation energy is relative to hcp Zn, Ni's fitted energy, diamond Ge and O₂'s fitted energy.", "Its gap is called direct or indirect in the zone of the magnetic cell, which is twice as large as the crystal's primitive cell and folds its bands.", "In our tests on oxides of divalent Mn or Ni, the gap in r²SCAN with a U was mostly too narrow, by up to 1.8 eV.", "r²SCAN+U can choose the wrong magnetic order, or give one to a crystal that really has none."], "values": {"formation_energy_eV_per_atom": -1.65, "energy_above_hull_meV_per_atom": 89, "band_gap_eV": 2.43, "gap_is_direct": false, "least_direct_gap_eV": 2.63, "density_g_per_cm3": 5.73, "volume_Å3_per_atom": 10.8, "magnetic_order": "antiferromagnetic", "kind_of_order_is_decided_in_this_method": true, "net_moment_μB_per_formula_unit": 0.0, "dimensions_of_bonding": 3, "is_polar": false, "nearest_neighbours_Å": {"Ge–O": 1.74, "Zn–O": 1.9, "Ni–O": 2.04}, "neighbours": {"Zn": "4 O (2 at 1.90 and 2 at 2.06 Å) [ZnO₄, with angles of 81, 112 and 122°]", "Ni": "6 O (2 at 2.04 and 4 at 2.13 Å) [NiO₆ octahedron, angles 87 to 93°]", "Ge": "4 O (2 at 1.74 and 2 at 1.79 Å) [GeO₄ tetrahedron, angles 97 to 113°]", "O1": "1 Ge at 1.74 Å, 1 Zn at 1.90 Å and 1 Ni at 2.04 Å", "O2": "1 Ge at 1.79 Å, 1 Zn at 2.06 Å and 2 Ni at 2.13 Å"}, "shortest_distances_of_other_pairs_Å": {"Zn–Ge": 2.76, "Ni–Ni": 3.08, "Zn–Ni": 3.33, "Ni–Ge": 3.42}, "lowest_mixture_of_other_formulas": [{"formula": "Ni2GeO4", "space_group": "Fd-3m", "share_of_atoms": 0.5, "formation_energy_eV_per_atom": -1.587, "structure_is_from": "the Materials Project"}, {"formula": "Zn2GeO4", "space_group": "P4_122", "share_of_atoms": 0.5, "formation_energy_eV_per_atom": -1.838, "structure_is_from": "Alexandria"}], "energy_above_that_mixture_meV_per_atom": 62}, "structure": {"cell": {"a": 5.601, "b": 8.773, "c": 6.152}, "sites": [["Zn", "4c", 0, 0.3368, 0.25], ["Ni", "4a", 0, 0, 0], ["Ge", "4c", 0, 0.6519, 0.25], ["O", "8f", 0, 0.2321, 0.5209], ["O", "8g", 0.2392, 0.5157, 0.25]], "relaxed_in": "r²SCAN+U (U = 2.4 eV on Ni)", "before_relaxation": {"source": "a calculated one from the Alexandria database", "space_group": "Cmcm", "cell": {"a": 5.665, "b": 8.889, "c": 6.224}, "sites": [["Zn", "4c", 0, 0.3375, 0.25], ["Ni", "4a", 0, 0, 0], ["Ge", "4c", 0, 0.6524, 0.25], ["O", "8f", 0, 0.2315, 0.5214], ["O", "8g", 0.2397, 0.5161, 0.25]]}}, "notes_on_the_results": {"notes": ["Through its 4 O, Zn shares an edge with 1 Ge, and corners with 6 Ni and 2 Ge. Through its 6 O, Ni shares edges with 2 Ni, and corners with 6 Zn and 6 Ge. Through its 4 O, Ge shares an edge with 1 Zn, and corners with 2 Zn and 6 Ni.", "The crystal lies 89 meV per atom above another structure of this formula, one from OQMD in space group P4_122. That structure has a formation energy of −1.739 eV per atom and 10.2 Å³ per atom, and is listed with 28 atoms in its primitive cell. On its own mesh of k-points, that structure's gap is 2.3 eV in r²SCAN+U (a full calculation may find another magnetic order, and a gap that differs by about 1 eV).", "The Zn₂GeO₄ in the mixture lies 8 meV per atom below a measured form, which is in space group R-3 (COD 9014631).", "Occupations of the d shells' natural orbitals, out of 1 for each spin, with U = 2.4 eV on Ni: Ni, majority 1.00 × 4, 0.99 and minority 1.00 × 3, 0.13, 0.12."]}, "run_times": {"relaxation_and_ground_state": ["The learned potential PET-OMat, first guess at the structure, which DFT may not use (14 atoms): 16 s on 4 vCPUs (AMD EPYC).", "r²SCAN+U single point, 13 runs: from 6 s (14 atoms, 48 k-points, light settings) to 21 s (14 atoms, 240 k-points, spin-polarised) on 4 vCPUs, summing to 2.5 min.", "r²SCAN+U single point, 3 runs (spin-polarised): from 9 s (28 atoms, 32 k-points, light settings) to 18 s (28 atoms, 144 k-points) on 16 vCPUs (AMD EPYC), summing to 38 s.", "r²SCAN+U relaxation (14 atoms, 60 k-points, spin-polarised, 5 steps): 12 s on 16 vCPUs (AMD EPYC).", "r²SCAN+U single point with band energies, 2 runs (28 atoms, 144 k-points, spin-polarised): 25 s (bands at 20 k-points) and 45 s (bands at 93 k-points) on 16 vCPUs (AMD EPYC).", "Together these used 43 vCPU-minutes."]}}